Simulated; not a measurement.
{"formula": "Ba5PtAg2O", "space_group": "Cmc2_1", "property": "electric field gradients and quadrupole couplings", "method": {"name": "r²SCAN", "program": "dft", "known_error": "In our tests on 74 crystals, 83 quadrupole couplings of various elements lay typically 10% from the measured ones, and within 25% four times in five, though small ones can be far off."}, "notes": ["The gradients are for atoms at rest. Vzz is the tensor's principal value of largest size. A coupling is the size of eQVzz/h, for the isotope's tabulated quadrupole moment Q (Stone, IAEA, INDC(NDS)-0833, 2021). A site's number counts its element's sites in the structure's order.", "Spin–orbit coupling is left out, which can move the gradients at and beside Pt. In our tests it moved some heavy elements' by next to nothing, and Bi's in Bi₂Se₃ by over half."], "values": {"sites": {"Ba1": {"Vzz_1e21_V_per_m2": -8.39, "asymmetry": 0.08, "isotope": "137Ba", "quadrupole_coupling_size_MHz": 47.9, "highest_NQR_line_MHz": 24.0}, "Ba2": {"Vzz_1e21_V_per_m2": -4.91, "asymmetry": 0.69, "isotope": "137Ba", "quadrupole_coupling_size_MHz": 28.0, "highest_NQR_line_MHz": 15.1}, "Ba3": {"Vzz_1e21_V_per_m2": -9.45, "asymmetry": 0.09, "isotope": "137Ba", "quadrupole_coupling_size_MHz": 53.9, "highest_NQR_line_MHz": 27.0}, "Ba4": {"Vzz_1e21_V_per_m2": 5.4, "asymmetry": 0.47, "isotope": "137Ba", "quadrupole_coupling_size_MHz": 30.8, "highest_NQR_line_MHz": 16.0}, "Ba5": {"Vzz_1e21_V_per_m2": -16.9, "asymmetry": 0.14, "isotope": "137Ba", "quadrupole_coupling_size_MHz": 96.6, "highest_NQR_line_MHz": 48.5}, "Pt": {"Vzz_1e21_V_per_m2": null}, "Ag1": {"Vzz_1e21_V_per_m2": 1.71, "asymmetry": 0.63}, "Ag2": {"Vzz_1e21_V_per_m2": -5.65, "asymmetry": 0.53}, "O": {"Vzz_1e21_V_per_m2": -1.2, "asymmetry": 0.21, "Vzz_axis": "towards a neighbouring Ba", "isotope": "17O", "quadrupole_coupling_size_MHz": 0.741, "highest_NQR_line_MHz": 0.22}}}, "structure": {"cell": {"a": 4.574, "b": 20.111, "c": 14.401}, "sites": [["Ba", "4a", 0, 0.003, 0], ["Ba", "4a", 0, 0.1552, 0.245], ["Ba", "4a", 0, 0.1777, 0.6125], ["Ba", "4a", 0, 0.2055, 0.9071], ["Ba", "4a", 0, 0.4624, 0.227], ["Pt", "4a", 0, 0.306, 0.2627], ["Ag", "4a", 0, 0.3716, 0.5642], ["Ag", "4a", 0, 0.3847, 0.9152], ["O", "4a", 0, 0.0522, 0.6472]], "relaxed_in": "r²SCAN", "starting_structure": "a calculated one from the Alexandria database"}, "ground_state": {"method": "r²SCAN", "program": "dft", "energy_above_hull_meV_per_atom": 52, "magnetic_order": "none"}, "notes_on_the_results": {"notes": ["In 10²¹ V/m², Vzz comes out as −7.8 (asymmetry 0.65) at Pt. That isn't given as a value, since it's what is left of large parts that cancel, on which our codes have disagreed.", "By Löwdin's projections, O's p orbital along the axis of Vzz holds 1.66 electrons, and the two across it 1.65 each on average. These counts move charge from anions to cations, so they compare only between sites with like neighbours, and to about 0.03 electron. In our tests an imbalance of under 0.2 electron followed the gradient poorly.", "At Ba1, Ba2, Ba3, Ba4, Ba5, Ag1 and Ag2, a coarser mesh of k-points may change the gradient by up to a quarter, or by 0.04 × 10²¹ V/m² where it is small."]}, "run_times": {"this_property": ["r²SCAN single point with electric field gradients, 2 runs (18 atoms): 29 s (144 k-points) and 1.7 min (432 k-points) on 16 vCPUs (AMD EPYC).", "r²SCAN single point (18 atoms, 144 k-points): 60 s on 16 vCPUs (Intel Xeon).", "Together these used 50 vCPU-minutes."]}}